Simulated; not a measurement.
{"series": "A free film of a compound in the phase non-polar orthorhombic (Pbcn) with (001) faces, 6 layers of cations thick, at its crystal's own lattice, with 2 × (H2O taken up) on each face of the cell", "what_changes": "the compound", "about": "These values are gathered from the members' own records, and the series may have further members that aren't given here. A pair of members is compared in the methods that have both. The methods disagree on it if two put it in opposite orders, each by more than any stated margin, and it's otherwise too close to tell if one is within that margin. Signs are counted likewise. A percentage is null where the mean size is within the margin. Agreement between methods doesn't show that they're right.", "quantities": [{"quantity": "the mean surface energy of its two faces, against free H2O at 0 K, in J/m²", "methods_and_checks": ["Single points, in VASP unless another code is named, on r²SCAN+rVV10 structures that the learned potential PET-MAD searched, at 0 K with static nuclei. One-shot HSE06 is HSE06's energy and levels on r²SCAN+rVV10's orbitals, without self-consistency. r²SCAN+rVV10's adsorption energies of water, with no vibrations, against 10 heats measured on oxides' powders: 39% off on average (our mark is 25%), and 10 are too large in size; the changes between them are 59% off (mark 50%), and 26 of 33 go the right way. This missed our marks. r²SCAN+rVV10's adsorption energies of water and ammonia, with no vibrations, against 6 from thermal desorption off single faces of TiO2 and MgO: 24% off on average (our mark is 25%), and 5 are too large in size; the changes between them are 40% off (mark 50%), and 6 of 6 go the right way. This met our marks. r²SCAN+rVV10's surface energies with water, against 7 measured on powders: 62% off on average (our mark is 25%), and 0 are too large in size; the changes between them are 92% off (mark 50%), and 13 of 17 go the right way. This missed our marks. A search with twice the effort, from another seed, found a lower form, by over 0.02 J/m², in 3 of 34 films with an ending or moved ions that keep their phase. The largest gain was 0.09 J/m², or 8% of their mean surface energy. The records give the forms so found, but a film with no such start may have missed as much."], "members": [{"member": "HfO2", "r²SCAN+rVV10": -0.212, "r²SCAN": -0.248, "PBEsol": -0.318, "LDA": -0.612, "one-shot HSE06": -0.143, "HSE06": -0.148}, {"member": "ZrO2", "note": "A film that we count as having left this phase is 0.21 J/m² lower in r²SCAN+rVV10. ZrO2's free Pbcn crystal isn't quite a minimum in r²SCAN+rVV10. Any faces with which it leaves its phase are passed over, so its faces needn't be those that it has at other thicknesses.", "r²SCAN+rVV10": -0.211, "r²SCAN": -0.243, "PBEsol": -0.304, "LDA": -0.592, "one-shot HSE06": -0.13, "HSE06": -0.136}, {"member": "Hf0.5Zr0.5O2", "r²SCAN+rVV10": -0.211, "r²SCAN": -0.244, "PBEsol": -0.308, "LDA": -0.595, "one-shot HSE06": -0.136, "HSE06": -0.142}], "agreement": {"margin": 0.02, "all methods": {"on_each_member's_sign": {"agree": 3, "disagree": 0}, "on_each_pair's_order": {"agree": 0, "disagree": 0, "too_close_to_tell": 3}}, "r²SCAN against r²SCAN+rVV10": {"on_each_member's_sign": {"agree": 3, "disagree": 0}, "on_each_pair's_order": {"agree": 0, "disagree": 0, "too_close_to_tell": 3}, "mean_difference": -0.0337, "mean_absolute_difference_as_percent_of_the_mean_size": 15.9, "mean_absolute_difference_in_changes_between_members_as_percent_of_their_mean_size": null}, "PBEsol against r²SCAN+rVV10": {"on_each_member's_sign": {"agree": 3, "disagree": 0}, "on_each_pair's_order": {"agree": 0, "disagree": 0, "too_close_to_tell": 3}, "mean_difference": -0.0987, "mean_absolute_difference_as_percent_of_the_mean_size": 46.7, "mean_absolute_difference_in_changes_between_members_as_percent_of_their_mean_size": null}, "LDA against r²SCAN+rVV10": {"on_each_member's_sign": {"agree": 3, "disagree": 0}, "on_each_pair's_order": {"agree": 0, "disagree": 0, "too_close_to_tell": 3}, "mean_difference": -0.388, "mean_absolute_difference_as_percent_of_the_mean_size": 183.8, "mean_absolute_difference_in_changes_between_members_as_percent_of_their_mean_size": null}, "one-shot HSE06 against r²SCAN+rVV10": {"on_each_member's_sign": {"agree": 3, "disagree": 0}, "on_each_pair's_order": {"agree": 0, "disagree": 0, "too_close_to_tell": 3}, "mean_difference": 0.075, "mean_absolute_difference_as_percent_of_the_mean_size": 35.5, "mean_absolute_difference_in_changes_between_members_as_percent_of_their_mean_size": null}, "HSE06 against r²SCAN+rVV10": {"on_each_member's_sign": {"agree": 3, "disagree": 0}, "on_each_pair's_order": {"agree": 0, "disagree": 0, "too_close_to_tell": 3}, "mean_difference": 0.0693, "mean_absolute_difference_as_percent_of_the_mean_size": 32.8, "mean_absolute_difference_in_changes_between_members_as_percent_of_their_mean_size": null}}}, {"quantity": "the film's energy over the compound's usual crystal, against free H2O at 0 K, in meV per cation", "methods_and_checks": ["Single points, in VASP unless another code is named, on r²SCAN+rVV10 structures that the learned potential PET-MAD searched, at 0 K with static nuclei. One-shot HSE06 is HSE06's energy and levels on r²SCAN+rVV10's orbitals, without self-consistency. r²SCAN+rVV10's adsorption energies of water, with no vibrations, against 10 heats measured on oxides' powders: 39% off on average (our mark is 25%), and 10 are too large in size; the changes between them are 59% off (mark 50%), and 26 of 33 go the right way. This missed our marks. r²SCAN+rVV10's adsorption energies of water and ammonia, with no vibrations, against 6 from thermal desorption off single faces of TiO2 and MgO: 24% off on average (our mark is 25%), and 5 are too large in size; the changes between them are 40% off (mark 50%), and 6 of 6 go the right way. This met our marks. r²SCAN+rVV10's surface energies with water, against 7 measured on powders: 62% off on average (our mark is 25%), and 0 are too large in size; the changes between them are 92% off (mark 50%), and 13 of 17 go the right way. This missed our marks. A search with twice the effort, from another seed, found a lower form, by over 0.02 J/m², in 3 of 34 films with an ending or moved ions that keep their phase. The largest gain was 0.09 J/m², or 8% of their mean surface energy. The records give the forms so found, but a film with no such start may have missed as much."], "members": [{"member": "HfO2", "r²SCAN+rVV10": 58.6, "r²SCAN": 20.6, "PBEsol": 40.6, "LDA": 6.7, "one-shot HSE06": 23.9, "HSE06": 22.4}, {"member": "ZrO2", "note": "A film that we count as having left this phase is 0.21 J/m² lower in r²SCAN+rVV10. ZrO2's free Pbcn crystal isn't quite a minimum in r²SCAN+rVV10. Any faces with which it leaves its phase are passed over, so its faces needn't be those that it has at other thicknesses.", "r²SCAN+rVV10": 80.4, "r²SCAN": 54.7, "PBEsol": 70.3, "LDA": 24.1, "one-shot HSE06": 70.3, "HSE06": 72.1}, {"member": "Hf0.5Zr0.5O2", "r²SCAN+rVV10": 70.0, "r²SCAN": 36.0, "PBEsol": 56.4, "LDA": 19.7, "one-shot HSE06": 42.6, "HSE06": 42.8}], "agreement": {"margin": 3.0, "all methods": {"on_each_member's_sign": {"agree": 3, "disagree": 0}, "on_each_pair's_order": {"agree": 3, "disagree": 0}}, "r²SCAN against r²SCAN+rVV10": {"on_each_member's_sign": {"agree": 3, "disagree": 0}, "on_each_pair's_order": {"agree": 3, "disagree": 0}, "mean_difference": -32.6, "mean_absolute_difference_as_percent_of_the_mean_size": 46.7, "mean_absolute_difference_in_changes_between_members_as_percent_of_their_mean_size": 56.4}, "PBEsol against r²SCAN+rVV10": {"on_each_member's_sign": {"agree": 3, "disagree": 0}, "on_each_pair's_order": {"agree": 3, "disagree": 0}, "mean_difference": -13.9, "mean_absolute_difference_as_percent_of_the_mean_size": 20.0, "mean_absolute_difference_in_changes_between_members_as_percent_of_their_mean_size": 36.2}, "LDA against r²SCAN+rVV10": {"on_each_member's_sign": {"agree": 3, "disagree": 0}, "on_each_pair's_order": {"agree": 3, "disagree": 0}, "mean_difference": -52.8, "mean_absolute_difference_as_percent_of_the_mean_size": 75.8, "mean_absolute_difference_in_changes_between_members_as_percent_of_their_mean_size": 27.5}, "one-shot HSE06 against r²SCAN+rVV10": {"on_each_member's_sign": {"agree": 3, "disagree": 0}, "on_each_pair's_order": {"agree": 3, "disagree": 0}, "mean_difference": -24.1, "mean_absolute_difference_as_percent_of_the_mean_size": 34.5, "mean_absolute_difference_in_changes_between_members_as_percent_of_their_mean_size": 112.8}, "HSE06 against r²SCAN+rVV10": {"on_each_member's_sign": {"agree": 3, "disagree": 0}, "on_each_pair's_order": {"agree": 3, "disagree": 0}, "mean_difference": -23.9, "mean_absolute_difference_as_percent_of_the_mean_size": 34.3, "mean_absolute_difference_in_changes_between_members_as_percent_of_their_mean_size": 128.0}}}, {"quantity": "the film's gap, in eV", "methods_and_checks": ["Single points, in VASP unless another code is named, on r²SCAN+rVV10 structures that the learned potential PET-MAD searched, at 0 K with static nuclei. One-shot HSE06 is HSE06's energy and levels on r²SCAN+rVV10's orbitals, without self-consistency. The crystals' ionisation energies in HSE06, one-shot or self-consistent, against 9 from photoemission on oxides and GaN: 7% off on average (our mark is 10%), and 3 are too large in size; the changes between them are 71% off (mark 50%), and 24 of 27 go the right way. This missed our marks. A search with twice the effort, from another seed, found a lower form, by over 0.02 J/m², in 3 of 34 films with an ending or moved ions that keep their phase. The largest gain was 0.09 J/m², or 8% of their mean surface energy. The records give the forms so found, but a film with no such start may have missed as much. With hydrogen on the faces, the levels depend on which of several nearly tied arrangements is lowest. In 33 of our first 94 watered films with several forms, those within 0.1 eV of each other differed by over 0.5 eV in the vacuum's step, and by up to 1.9 eV, or 30% of an ionisation energy. One-shot gaps are wider than self-consistent ones by 10% in TiO2, 32% in CeO2, and within 5% of them in our other compounds that had both."], "members": [{"member": "HfO2", "r²SCAN+rVV10": 5.29, "one-shot HSE06": 6.54, "HSE06": 6.43}, {"member": "ZrO2", "note": "A film that we count as having left this phase is 0.21 J/m² lower in r²SCAN+rVV10. ZrO2's free Pbcn crystal isn't quite a minimum in r²SCAN+rVV10. Any faces with which it leaves its phase are passed over, so its faces needn't be those that it has at other thicknesses.", "r²SCAN+rVV10": 4.9, "one-shot HSE06": 6.14, "HSE06": 6.05}, {"member": "Hf0.5Zr0.5O2", "r²SCAN+rVV10": 4.97, "one-shot HSE06": 6.21, "HSE06": 6.11}], "agreement": {"margin": 0.05, "all methods": {"on_each_member's_sign": {"agree": 3, "disagree": 0}, "on_each_pair's_order": {"agree": 3, "disagree": 0}}, "one-shot HSE06 against r²SCAN+rVV10": {"on_each_member's_sign": {"agree": 3, "disagree": 0}, "on_each_pair's_order": {"agree": 3, "disagree": 0}, "mean_difference": 1.24, "mean_absolute_difference_as_percent_of_the_mean_size": 24.6, "mean_absolute_difference_in_changes_between_members_as_percent_of_their_mean_size": 2.6}, "HSE06 against r²SCAN+rVV10": {"on_each_member's_sign": {"agree": 3, "disagree": 0}, "on_each_pair's_order": {"agree": 3, "disagree": 0}, "mean_difference": 1.14, "mean_absolute_difference_as_percent_of_the_mean_size": 22.6, "mean_absolute_difference_in_changes_between_members_as_percent_of_their_mean_size": 2.6}}}, {"quantity": "the crystal's ionisation energy through the film's faces, as their mean, in eV", "methods_and_checks": ["Single points, in VASP unless another code is named, on r²SCAN+rVV10 structures that the learned potential PET-MAD searched, at 0 K with static nuclei. One-shot HSE06 is HSE06's energy and levels on r²SCAN+rVV10's orbitals, without self-consistency. The crystals' ionisation energies in HSE06, one-shot or self-consistent, against 9 from photoemission on oxides and GaN: 7% off on average (our mark is 10%), and 3 are too large in size; the changes between them are 71% off (mark 50%), and 24 of 27 go the right way. This missed our marks. A search with twice the effort, from another seed, found a lower form, by over 0.02 J/m², in 3 of 34 films with an ending or moved ions that keep their phase. The largest gain was 0.09 J/m², or 8% of their mean surface energy. The records give the forms so found, but a film with no such start may have missed as much. With hydrogen on the faces, the levels depend on which of several nearly tied arrangements is lowest. In 33 of our first 94 watered films with several forms, those within 0.1 eV of each other differed by over 0.5 eV in the vacuum's step, and by up to 1.9 eV, or 30% of an ionisation energy. One-shot gaps are wider than self-consistent ones by 10% in TiO2, 32% in CeO2, and within 5% of them in our other compounds that had both."], "members": [{"member": "HfO2", "r²SCAN+rVV10": 7.11, "one-shot HSE06": 7.86, "HSE06": 7.89}, {"member": "ZrO2", "note": "A film that we count as having left this phase is 0.21 J/m² lower in r²SCAN+rVV10. ZrO2's free Pbcn crystal isn't quite a minimum in r²SCAN+rVV10. Any faces with which it leaves its phase are passed over, so its faces needn't be those that it has at other thicknesses.", "r²SCAN+rVV10": 6.87, "one-shot HSE06": 7.61, "HSE06": 7.65}, {"member": "Hf0.5Zr0.5O2", "r²SCAN+rVV10": 7.02, "one-shot HSE06": 7.78, "HSE06": 7.81}], "agreement": {"margin": 0.05, "all methods": {"on_each_member's_sign": {"agree": 3, "disagree": 0}, "on_each_pair's_order": {"agree": 3, "disagree": 0}}, "one-shot HSE06 against r²SCAN+rVV10": {"on_each_member's_sign": {"agree": 3, "disagree": 0}, "on_each_pair's_order": {"agree": 3, "disagree": 0}, "mean_difference": 0.75, "mean_absolute_difference_as_percent_of_the_mean_size": 10.7, "mean_absolute_difference_in_changes_between_members_as_percent_of_their_mean_size": 8.3}, "HSE06 against r²SCAN+rVV10": {"on_each_member's_sign": {"agree": 3, "disagree": 0}, "on_each_pair's_order": {"agree": 3, "disagree": 0}, "mean_difference": 0.783, "mean_absolute_difference_as_percent_of_the_mean_size": 11.2, "mean_absolute_difference_in_changes_between_members_as_percent_of_their_mean_size": 4.2}}}, {"quantity": "the energy of the change from the bare film, against free H2O at 0 K, in eV for each (H2O taken up)", "methods_and_checks": ["Single points, in VASP unless another code is named, on r²SCAN+rVV10 structures that the learned potential PET-MAD searched, at 0 K with static nuclei. One-shot HSE06 is HSE06's energy and levels on r²SCAN+rVV10's orbitals, without self-consistency. r²SCAN+rVV10's adsorption energies of water, with no vibrations, against 10 heats measured on oxides' powders: 39% off on average (our mark is 25%), and 10 are too large in size; the changes between them are 59% off (mark 50%), and 26 of 33 go the right way. This missed our marks. r²SCAN+rVV10's adsorption energies of water and ammonia, with no vibrations, against 6 from thermal desorption off single faces of TiO2 and MgO: 24% off on average (our mark is 25%), and 5 are too large in size; the changes between them are 40% off (mark 50%), and 6 of 6 go the right way. This met our marks. r²SCAN+rVV10's surface energies with water, against 7 measured on powders: 62% off on average (our mark is 25%), and 0 are too large in size; the changes between them are 92% off (mark 50%), and 13 of 17 go the right way. This missed our marks. A search with twice the effort, from another seed, found a lower form, by over 0.02 J/m², in 3 of 34 films with an ending or moved ions that keep their phase. The largest gain was 0.09 J/m², or 8% of their mean surface energy. The records give the forms so found, but a film with no such start may have missed as much."], "members": [{"member": "HfO2", "r²SCAN+rVV10": -1.949, "r²SCAN": -1.784, "PBEsol": -1.732, "LDA": -2.165, "one-shot HSE06": -1.565, "HSE06": -1.566}, {"member": "Hf0.5Zr0.5O2", "r²SCAN+rVV10": -1.888, "r²SCAN": -1.725, "PBEsol": -1.674, "LDA": -2.109, "one-shot HSE06": -1.514, "HSE06": -1.516}], "agreement": {"margin": 0.03, "all methods": {"on_each_member's_sign": {"agree": 2, "disagree": 0}, "on_each_pair's_order": {"agree": 1, "disagree": 0}}, "r²SCAN against r²SCAN+rVV10": {"on_each_member's_sign": {"agree": 2, "disagree": 0}, "on_each_pair's_order": {"agree": 1, "disagree": 0}, "mean_difference": 0.164, "mean_absolute_difference_as_percent_of_the_mean_size": 8.5, "mean_absolute_difference_in_changes_between_members_as_percent_of_their_mean_size": 3.3}, "PBEsol against r²SCAN+rVV10": {"on_each_member's_sign": {"agree": 2, "disagree": 0}, "on_each_pair's_order": {"agree": 1, "disagree": 0}, "mean_difference": 0.216, "mean_absolute_difference_as_percent_of_the_mean_size": 11.2, "mean_absolute_difference_in_changes_between_members_as_percent_of_their_mean_size": 4.9}, "LDA against r²SCAN+rVV10": {"on_each_member's_sign": {"agree": 2, "disagree": 0}, "on_each_pair's_order": {"agree": 1, "disagree": 0}, "mean_difference": -0.219, "mean_absolute_difference_as_percent_of_the_mean_size": 11.4, "mean_absolute_difference_in_changes_between_members_as_percent_of_their_mean_size": 8.2}, "one-shot HSE06 against r²SCAN+rVV10": {"on_each_member's_sign": {"agree": 2, "disagree": 0}, "on_each_pair's_order": {"agree": 1, "disagree": 0}, "mean_difference": 0.379, "mean_absolute_difference_as_percent_of_the_mean_size": 19.8, "mean_absolute_difference_in_changes_between_members_as_percent_of_their_mean_size": 16.4}, "HSE06 against r²SCAN+rVV10": {"on_each_member's_sign": {"agree": 2, "disagree": 0}, "on_each_pair's_order": {"agree": 1, "disagree": 0}, "mean_difference": 0.377, "mean_absolute_difference_as_percent_of_the_mean_size": 19.7, "mean_absolute_difference_in_changes_between_members_as_percent_of_their_mean_size": 18.0}}}, {"quantity": "the mean surface stress, in N/m", "methods_and_checks": ["Single points, in VASP unless another code is named, on r²SCAN+rVV10 structures that the learned potential PET-MAD searched, at 0 K with static nuclei. One-shot HSE06 is HSE06's energy and levels on r²SCAN+rVV10's orbitals, without self-consistency. It hasn't been checked against measurements. A search with twice the effort, from another seed, found a lower form, by over 0.02 J/m², in 3 of 34 films with an ending or moved ions that keep their phase. The largest gain was 0.09 J/m², or 8% of their mean surface energy. The records give the forms so found, but a film with no such start may have missed as much."], "members": [{"member": "HfO2", "r²SCAN+rVV10": -0.03}, {"member": "ZrO2", "note": "A film that we count as having left this phase is 0.21 J/m² lower in r²SCAN+rVV10. ZrO2's free Pbcn crystal isn't quite a minimum in r²SCAN+rVV10. Any faces with which it leaves its phase are passed over, so its faces needn't be those that it has at other thicknesses.", "r²SCAN+rVV10": 0.23}, {"member": "Hf0.5Zr0.5O2", "r²SCAN+rVV10": 0.11}]}]}